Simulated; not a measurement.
{"formula": "Cr", "space_group": "Im-3m", "property": "relaxed structure and ground state", "method": {"name": "r²SCANh", "program": "dft", "in_general": "The crystal is relaxed with density functional theory in a plane-wave PAW code, using r²SCANh, a hybrid of r²SCAN with a tenth of exact exchange, with spin. DFT starts from a learned potential's guess (PET-MAD or PET-OMat) where that lies near the starting structure, and from the starting structure too where the guess goes far. A few collinear magnetic orders are tried wherever a moment survives, and the relaxation keeps the starting symmetry unless such an order lowers it. All this is at 0 K, for perfectly ordered crystals, without zero-point energy, spin–orbit coupling, a Hubbard U or long-range dispersion forces. Here r²SCAN relaxes each crystal first and searches its magnetic orders. r²SCANh then relaxes it again on a coarser k-mesh, and its energy is corrected to the usual mesh by the change that r²SCAN shows between the two. That leaves an error of about 2 meV per atom in an insulator, and up to 20 in a metal. Where both functionals give a crystal no moments and a gap of over 0.15 eV, and r²SCAN shows that the coarser mesh displaces its structure, that is corrected in the same way.", "caveats": ["In a magnetic alloy or element, r²SCANh has several states of the d orbitals, and one of lower symmetry may lie below this one. In our tests in HSE06 one did in four of eight such metals, by 0.04 to 0.21 eV per atom."]}, "notes": ["In a magnetic alloy or element, r²SCANh has several states of the d orbitals, and one of lower symmetry may lie below this one. In our tests in HSE06 one did in four of eight such metals, by 0.04 to 0.21 eV per atom.", "r²SCANh began from r²SCAN's result, and ran on a coarser k-mesh. Its energy is corrected to the usual mesh by the change that r²SCAN shows between the two, which in a metal leaves it uncertain by 5 to 20 meV per atom."], "structure": {"cell": {"a": 3.023}, "sites": [["Cr", "2a", 0, 0, 0]], "relaxed_in": "r²SCANh", "starting_structure": "a measured one from the Crystallography Open Database", "before_relaxation": {"space_group": "Im-3m", "cell": {"a": 2.884}, "sites": [["Cr", "2a", 0, 0, 0]]}}, "values": {"volume_Å3_per_atom": 13.81, "density_g_per_cm3": 6.25, "formation_energy_eV_per_atom": 0.002, "band_gap_eV": 0.0, "magnetic_order": "antiferromagnetic", "net_spin_moment_μB_per_formula_unit": 0.0, "largest_atomic_spin_moment_μB": 3.02}, "measured": ["Measured at an unlisted temperature: a = 2.884 Å (National Bureau of Standards (U.S.), Circular 539, 5, 1955; COD 5000220). The relaxed volume is 15.2% larger."], "notes_on_the_results": {"notes": ["Relaxed Cr: space group Im-3m, 1 atom in the primitive cell, 13.81 Å³ per atom, 6.25 g/cm³", "Neighbours: Cr has 14 Cr (8 at 2.62 and 6 at 3.02 Å).", "Formation energy: 0.002 eV per atom, from antiferromagnetic bcc Cr (space group Im-3m).", "Magnetism: antiferromagnetic, with no net moment. Spins are opposed in all of the Cr–Cr pairs at 2.62 Å and in none at 3.02 Å. The spins form alternating (100) layers, 1.5 Å apart. The moments within atomic spheres, whose radii are about 0.4 of each atom's shortest bond and so grow with it, are Cr ±3.02 μB. This order is the lowest that a search in r²SCAN found from 12 collinear starts. In r²SCAN itself, the best order with opposed spins lies 260 meV per Cr below parallel spins.", "r²SCAN had relaxed the crystal to 12.99 Å³ per atom.", "Band gap (r²SCANh): none, so it is a metal."]}, "run_times": {"this_calculation": ["r²SCAN single point, 18 runs: from 1 s (1 atom, 17×17×17 k-mesh, light settings) to 43 s (2 atoms, 2,916 k-points, spin-polarised, light settings) on 4 vCPUs (AMD EPYC), summing to 3.2 min.", "r²SCAN relaxation, 4 runs: from 5 s (1 atom, 20×20×20 k-mesh, 4 steps) to 32 s (2 atoms, 8,788 k-points, spin-polarised, 5 steps) on 4 vCPUs (AMD EPYC), summing to 71 s.", "r²SCANh single point, 2 runs (2 atoms, 2,048 k-points, spin-polarised): 64 to 71 s each on 16 vCPUs (AMD EPYC).", "r²SCANh relaxation (2 atoms, 2,048 k-points, spin-polarised, 5 steps): 3.9 min on 16 vCPUs (AMD EPYC).", "Together these used 1.9 vCPU-hours."]}}